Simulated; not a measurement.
{"formula": "BaGaAlTe4", "space_group": "P4/nbm", "property": "point defect", "of": {"defect": "Al on Ga's site"}, "method": {"name": "r²SCAN+rVV10 supercell at one k-point, searched from several starting structures in PBEsol, corrected for its size, and set against HSE06's band edges", "program": "VASP 6.6.1, with our DFT code for the band edges and the permittivity, and pydefect 0.10.1 for the correction"}, "notes": ["Charges from +2 to −2 were calculated, in a supercell of 56 atoms whose images lie 13.4 Å apart. There, at one mean-value k-point, away from Γ, VASP relaxed 14 defect structures with PBEsol, and then, with r²SCAN+rVV10, the best at each charge that the defect held. A relaxation stops, often at its first step in the second functional, once it is predicted to gain under 4 meV more in the first or 8 meV in the second, and that gain is counted. One that runs out of steps may have up to 50 meV left. The size correction (after Kumagai and Oba) uses a static permittivity of 9.3 to 11.8 by axis.", "An electron that might trap itself beside it wasn't sought. Only the nearest neighbours are listed, so longer bonds may be left out.", "The remaining notes are on the crystal's structure and ground state.", "The gap in r²SCAN+rVV10 is typically 20 to 30% too narrow, by our tests.", "With spin–orbit coupling a gap in r²SCAN+rVV10 is usually too narrow, so it needn't be nearer the real one than the gap without."], "values": {"host_band_gap_eV": 1.67, "stable_charges": [0], "transition_levels": [], "formation_energy_with_fermi_level_at_valence_band_top_eV": {"0": 0.0}, "formation_energy_with_fermi_level_in_mid_gap_eV": 0.0, "growth_for_these_energies": {"favours_the_defect": "most", "chemical_potentials_from_elements_at_0_K_eV": {"Al": -1.03, "Ga": -0.58}, "in_equilibrium_with": ["solid BaAl₂Te₄ from the Materials Project"]}, "opposite_growth": {"chemical_potentials_from_elements_at_0_K_eV": {"Al": -1.04, "Ga": -0.58}, "in_equilibrium_with": ["solid BaGa₂Te₄ (structure by analogy)"], "adds_to_formation_energy_eV": 0.01}}, "structure": {"origin_choice": 2, "cell": {"a": 8.511, "c": 6.724}, "sites": [["Ba", "2a", 0.25, 0.25, 0], ["Ga", "2c", 0.75, 0.25, 0], ["Al", "2d", 0.75, 0.25, 0.5], ["Te", "8m", 0.0812, 0.9188, 0.2525]], "relaxed_in": "r²SCAN+rVV10", "starting_structure": "a calculated one, made by putting other elements into a structure from the Materials Project or the Crystallography Open Database and relaxing it with the learned potential PET-OMat"}, "ground_state": {"method": "r²SCAN+rVV10", "program": "our DFT code", "energy_above_hull_meV_per_atom": 0, "magnetic_order": "none"}, "notes_on_the_results": {"notes": ["Aligned by the mean electrostatic potential, HSE06's valence-band top lies 0.20 eV below r²SCAN+rVV10's, and its conduction-band bottom 0.17 eV above r²SCAN+rVV10's, whose gap is 1.29 eV with the supercell's settings. These values leave out spin–orbit coupling, which narrows the ground state's gap by 0.25 eV. Unless it is said below, a deep level stays put while those edges move, so its depth changes by that edge's shift.", "The defect is neutral at every Fermi level, with no level in the gap.", "At a charge of 0, it has 4 Te at 2.64 Å, where Ga had 4 Te at 2.65 Å."], "on_the_method": {"known_error": "This sort of defect wasn't checked systematically, but donors' levels deeper than 0.1 eV were 0.4 eV from measured ones on average, and anion vacancies' 0.6 eV; formation energies were 0.5 eV off for Schottky and Frenkel pairs, nearly all in halides, and a like calculation of neutral oxygen vacancies was 0.8 eV off."}}, "run_times": {"this_property": ["Our DFT code, r²SCAN single point, 2 runs (14 atoms): 13 s (24 k-points) and 21 s (72 k-points) on 4 vCPUs (AMD EPYC).", "Our DFT code, r²SCAN single point with band energies (14 atoms, 24 k-points, bands at 34 k-points): 16 s on 16 vCPUs (AMD EPYC).", "Our DFT code, r²SCAN single point with band energies, 2 runs (14 atoms, 24 k-points): 19 s (bands at 11 k-points) and 19 s (bands at 8 k-points) on 4 vCPUs (AMD EPYC).", "Our DFT code, HSE06 single point with band energies (14 atoms, 36 k-points, bands at 1 k-point): 3.0 min on 16 vCPUs (AMD EPYC).", "Our DFT code, r²SCAN single point with band energies (14 atoms, 54 k-points, bands at 4 k-points): 16 s on 4 vCPUs (AMD EPYC).", "Our DFT code, r²SCAN DFPT Γ-point phonons, permittivity and Born charges with their ground state (14 atoms, 54 k-points, further k-points of its own for the field's response): 78 s on 16 vCPUs (AMD EPYC).", "pydefect, finite-size charge corrections, 13 runs: 2 to 3 s each on 4 vCPUs, summing to 27 s.", "Its runs, timed or not, include those on the perfect crystal, and any on an element, but not those behind its hull of competing phases."]}}